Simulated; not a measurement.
{"series": "Mg in the voids of amorphous Ti–Si–N with 43 to 50% N", "what_changes": "the share of Si", "about": "These values are gathered from the members' own records, and the series may have further members that aren't given here. A pair of members is compared in the methods that have both. The methods disagree on it if two put it in opposite orders, each by more than any stated margin, and it's otherwise too close to tell if one is within that margin. Signs are counted likewise. A percentage is null where the mean size is within the margin. Agreement between methods doesn't show that they're right.", "quantities": [{"quantity": "the mean solution energy of an extra atom that was put into a void, against its element, in eV", "methods_and_checks": ["Plane-wave PAW DFT, on paths that a learned potential proposed, in cells of 100 to 120 atoms that learned potentials quenched. The other methods are single points on them, and PBEsol's and RPBE's are scaled to their own volumes. This missed its check. It rests on three loose measurements of Cu's activation energy, with a mark of 25% on average. The last probably includes the energy of solution, and our mean top over the element is 58% under it. We found no value that we could use for amorphous Ta–N, Ta–Si–N, Ti–Si–N, W–N or a carbide. In 32 scored cases in metallic glasses the same barrier was on average 53% off, and too low in all. So these single hops' barriers and rates shouldn't be taken for those of long-range diffusion. No solution energy was checked. Sites differ, so in nitrides and carbides a case's mean solution energy has a standard error of about 0.24 eV (34% of its typical size), and its mean barrier one of 0.23 eV (18%). In other hosts those are 0.16 eV (26%) and 0.18 eV (16%)."]}, {"quantity": "the mean barrier of the lowest single hop that was found from where it came to rest, in eV", "methods_and_checks": ["Plane-wave PAW DFT, on paths that a learned potential proposed, in cells of 100 to 120 atoms that learned potentials quenched. The other methods are single points on them, and PBEsol's and RPBE's are scaled to their own volumes. This missed its check. It rests on three loose measurements of Cu's activation energy, with a mark of 25% on average. The last probably includes the energy of solution, and our mean top over the element is 58% under it. We found no value that we could use for amorphous Ta–N, Ta–Si–N, Ti–Si–N, W–N or a carbide. In 32 scored cases in metallic glasses the same barrier was on average 53% off, and too low in all. So these single hops' barriers and rates shouldn't be taken for those of long-range diffusion. No solution energy was checked. Sites differ, so in nitrides and carbides a case's mean solution energy has a standard error of about 0.24 eV (34% of its typical size), and its mean barrier one of 0.23 eV (18%). In other hosts those are 0.16 eV (26%) and 0.18 eV (16%)."], "members": [{"member": "amorphous TiN", "note": "Its record has doubts on 1 of 4 places.", "r²SCAN": 1.8, "PBEsol": 1.71, "RPBE": 1.61}, {"member": "amorphous Ti₄₂Si₈N₅₀", "r²SCAN": 1.49, "PBEsol": 1.41, "RPBE": 1.34}, {"member": "amorphous Ti₃₅Si₂₂N₄₃"}]}, {"quantity": "the mean energy at that hop's top, against the guest's element, in eV", "methods_and_checks": ["Plane-wave PAW DFT, on paths that a learned potential proposed, in cells of 100 to 120 atoms that learned potentials quenched. The other methods are single points on them, and PBEsol's and RPBE's are scaled to their own volumes. This missed its check. It rests on three loose measurements of Cu's activation energy, with a mark of 25% on average. The last probably includes the energy of solution, and our mean top over the element is 58% under it. We found no value that we could use for amorphous Ta–N, Ta–Si–N, Ti–Si–N, W–N or a carbide. In 32 scored cases in metallic glasses the same barrier was on average 53% off, and too low in all. So these single hops' barriers and rates shouldn't be taken for those of long-range diffusion. No solution energy was checked. Sites differ, so in nitrides and carbides a case's mean solution energy has a standard error of about 0.24 eV (34% of its typical size), and its mean barrier one of 0.23 eV (18%). In other hosts those are 0.16 eV (26%) and 0.18 eV (16%)."], "members": [{"member": "amorphous TiN", "note": "Its record has doubts on 1 of 4 places.", "r²SCAN": 2.02, "PBEsol": 1.63, "RPBE": 1.97}, {"member": "amorphous Ti₄₂Si₈N₅₀", "r²SCAN": 0.94, "PBEsol": 0.64, "RPBE": 1.07}, {"member": "amorphous Ti₃₅Si₂₂N₄₃"}]}]}